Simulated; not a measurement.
{"formula": "BiSbS3", "space_group": "Pnma", "property": "point defect", "of": {"defect": "S vacancy", "site": ["S", "4c", 0.3216, 0.25, 0.2059]}, "method": {"name": "r²SCAN+rVV10 supercell at one k-point, searched from several starting structures in PBEsol, corrected for its size, and set against HSE06's band edges", "program": "VASP 6.6.1, with our DFT code for the band edges and the permittivity, and pydefect 0.10.1 for the correction", "known_error": "Seven anion vacancies' levels were 0.6 eV from measured ones on average; formation energies were 0.5 eV off for Schottky and Frenkel pairs, nearly all in halides, and a like calculation of neutral oxygen vacancies was 0.8 eV off."}, "notes": ["The remaining notes are on the crystal's structure and ground state.", "Without spin–orbit coupling, the gap in r²SCAN+rVV10 of a compound of Pb, Bi or Po can be far wider than the real one, as it is in PbTe and Bi₂Te₃.", "With spin–orbit coupling a gap in r²SCAN+rVV10 is usually too narrow, so it needn't be nearer the real one than the gap without."], "caution": "Some of these results are doubtful; see the notes after them.", "values": {"host_band_gap_eV": 1.86, "stable_charges": [2, 0], "further_charges_may_be_stable": true, "transition_levels": [{"charges": "+2/0", "above_valence_band_eV": 1.08, "below_conduction_band_eV": 0.77}], "formation_energy_with_fermi_level_at_valence_band_top_eV": {"+2": -1.0, "+1": 0.32, "0": 1.17}, "formation_energy_with_fermi_level_in_mid_gap_eV": 0.86, "growth_for_these_energies": {"favours_the_defect": "most", "chemical_potentials_from_elements_at_0_K_eV": {"S": -0.53}, "in_equilibrium_with": ["the phases into which the crystal would decompose, in its place", "elemental Sb", "solid Sb₂S₃ from the Materials Project"]}, "opposite_growth": {"chemical_potentials_from_elements_at_0_K_eV": {"S": 0.0}, "in_equilibrium_with": ["the phases into which the crystal would decompose, in its place", "elemental S"], "adds_to_formation_energy_eV": 0.53}, "capture_of_a_carrier": {"charge_before": 1, "captures": "electron", "zero_phonon_line_eV": 1.01, "relaxation_energy_eV": 0.56, "mean_phonon_energy_meV": 16, "huang_rhys_factor": 35.1, "classical_barrier_to_nonradiative_capture_eV": 0.09, "emission_peak_if_radiative_eV": 0.45, "emission_width_at_300_K_eV": 0.41}}, "structure": {"cell": {"a": 10.571, "b": 3.935, "c": 12.783}, "sites": [["Bi", "4c", 0.1668, 0.25, 0.0334], ["Sb", "4c", 0.0325, 0.25, 0.6404], ["S", "4c", 0.1383, 0.25, 0.4653], ["S", "4c", 0.3216, 0.25, 0.2059], ["S", "4c", 0.4641, 0.25, 0.6245]], "relaxed_in": "r²SCAN+rVV10", "starting_structure": "a calculated one from the Alexandria database"}, "ground_state": {"method": "r²SCAN+rVV10", "program": "our DFT code", "energy_above_hull_meV_per_atom": 25, "magnetic_order": "none"}, "notes_on_the_results": {"notes": ["Charges from +2 to 0 were calculated, in a supercell of 60 atoms whose images lie 10.6 Å apart. There, at one mean-value k-point, away from Γ, VASP relaxed nine defect structures with PBEsol, and then, with r²SCAN+rVV10, the best at each charge that the defect held. A relaxation stops, often at its first step in the second functional, once it is predicted to gain under 4 meV more in the first or 8 meV in the second, and that gain is counted. One that runs out of steps may have up to 50 meV left. The size correction (after Kumagai and Oba) uses a static permittivity taken as 18 to 64 by axis. In our DFT code's perturbation theory with r²SCAN a polar vibration is too near zero in frequency to fix the permittivity, and that vibration is taken as real and very soft. Of three sites it is on the one that is lowest at a charge of +2, by 0.12 and 0.17 eV in PBEsol. Its other charges were started only there, and on another site its levels may differ.", "Aligned by the mean electrostatic potential, HSE06's valence-band top lies 0.25 eV below r²SCAN+rVV10's, and its conduction-band bottom 0.14 eV above r²SCAN+rVV10's, whose gap is 1.48 eV with the supercell's settings. These values leave out spin–orbit coupling, which narrows the ground state's gap by 0.43 eV. Unless it is said below, a deep level stays put while those edges move, so its depth changes by that edge's shift.", "The level (+2/0) takes more than one electron at once (negative U), and there the charge +1 lies 0.24 eV higher.", "At a charge of +2, its 2 nearest Sb (at first 2.64 Å away) move about 0.2 Å outwards, and its nearest Bi (at first 2.75 Å away) moves about 0.5 Å outwards. At a charge of 0, its 2 nearest Sb (at first 2.64 Å away) move by up to 0.2 Å outwards and 0.3 Å inwards, and its nearest Bi (at first 2.75 Å away) moves about 0.35 Å inwards.", "These energies put the crystal 25 meV per atom above its competing phases of other formulas, which is within the functional's error, so it is taken as level with them, which narrows the chemical potentials' range or fixes them.", "At a charge of +1 the defect can capture an electron from the conduction-band bottom, which frees 1.01 eV. The atoms then move, by 7.3 amu^½ Å in mass-weighted distance, and give 0.56 eV to phonons, so the emission peaks at 0.45 eV. Of that relaxation, 0.10 eV is the correction for the cell's size, mostly for the ions' polarisation beyond it. The motion and its forces are only those within the cell. By the forces that set off that motion, the phonons' mean energy is 16 meV, and so the Huang–Rhys factor is 35. That makes the band 0.22 eV wide at half its height in the cold, and 0.41 eV at 300 K. The two states' parabolas cross 0.09 eV up, which is the classical barrier to capture without light. Any error in HSE06's gap passes into these energies. This capture is at the level (+1/0), 0.85 eV above the valence-band top and 1.01 eV below the conduction-band bottom. That isn't among the levels above, since the state at a charge of +1 misses being stable by 0.24 eV where it comes nearest. In that state, with one unpaired electron and 35% of the atoms' spin on one Sb, its 2 nearest Sb (at first 2.64 Å away) move by up to 0.2 Å outwards and 0.1 Å inwards, and its nearest Bi (at first 2.75 Å away) moves about 0.05 Å outwards. Stiff modes rule the phonons' mean energy, so the Huang–Rhys factor is a lower bound. In our tests in GaN, this method's emission peaks were 0.15 to 0.9 eV too low.", "No run was made at a negative charge, since the search stops where PBEsol shows no level of the defect's own for more electrons, so such a state isn't ruled out.", "With the Fermi level less than 0.50 eV above the valence-band top its energy is below zero, so it would form until it had pushed the Fermi level back.", "The remaining notes are on the crystal's structure and ground state.", "Another structure of this formula, one from the Materials Project in space group Pnma too but with its atoms arranged differently, lies 23 meV per atom below the crystal."]}, "run_times": {"this_property": ["Our DFT code, r²SCAN single point, 2 runs (20 atoms): 12 s (20 k-points) and 29 s (84 k-points) on 4 vCPUs (AMD EPYC).", "Our DFT code, r²SCAN single point with band energies, 3 runs (20 atoms, 20 k-points): from 6 s (bands at 22 k-points) to 11 s (bands at 43 k-points) on 16 vCPUs (AMD EPYC), summing to 25 s.", "Our DFT code, HSE06 single point with band energies (20 atoms, 24 k-points, bands at 5 k-points): 99 s on 32 vCPUs (AMD EPYC).", "Our DFT code, r²SCAN single point with band energies (20 atoms, 48 k-points, bands at 4 k-points): 24 s on 4 vCPUs (Intel Xeon).", "Our DFT code, r²SCAN DFPT Γ-point phonons, permittivity and Born charges with their ground state (20 atoms, 32 k-points, further k-points of its own for the field's response): 3.5 min on 16 vCPUs (Intel Xeon).", "Our DFT code, r²SCAN DFPT Γ-point phonons with their ground state (20 atoms, 126 k-points): 2.6 min on 16 vCPUs (Intel Xeon).", "pydefect, finite-size charge corrections, 12 runs: 2 to 3 s each on 4 vCPUs, summing to 28 s.", "Its runs, timed or not, include those on the perfect crystal, and any on an element, but not those behind its hull of competing phases."]}}